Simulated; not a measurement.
{"formula": "Sc6As3P2S", "space_group": "C2/m", "property": "Bader charges", "method": {"name": "r²SCAN, with Bader's analysis of the density", "program": "our DFT code", "known_error": "In our tests on over 100 crystals, our DFT code's and VASP's mean charges of an element differed by 0.01 e in the median, and by about 0.3 e at most, in perchlorates, where our DFT code's match a calculation with all the electrons."}, "notes": ["A Bader charge is not an oxidation state: in a salt it's usually smaller, and in an alloy it also counts how the atoms share the space.", "Our own script averages the atoms' charges, and gives any maximum of the density on a bond between two like atoms of a non-metal or metalloid to those atoms.", "Electrons between the atoms, as in an electride, count as an atom's unless the density has a maximum there."], "structure": {"cell": {"a": 16.575, "b": 3.803, "c": 7.615, "beta": 103.27}, "sites": [["Sc", "4i", 0.167, 0, 0.5891], ["Sc", "4i", 0.1687, 0, 0.0791], ["Sc", "4i", 0.4979, 0, 0.2483], ["As", "2a", 0, 0, 0], ["As", "4i", 0.3346, 0, 0.666], ["P", "4i", 0.334, 0, 0.1681], ["S", "2c", 0, 0, 0.5]], "relaxed_in": "r²SCAN", "starting_structure": "a calculated one from the Alexandria database"}, "values": {"mean_charges_e": {"Sc": 1.69, "As": -1.69, "P": -1.8, "S": -1.48}, "mean_basin_volumes_Å3": {"Sc": 10.8, "As": 29.1, "P": 27.8, "S": 26.0}}, "ground_state": {"method": "r²SCAN", "program": "our DFT code", "energy_above_hull_meV_per_atom": 7, "magnetic_order": "none"}, "run_times": {"this_property": ["Our DFT code, r²SCAN single point with Bader charges (12 atoms, 450 k-points): 17 s on 16 vCPUs (AMD EPYC)."]}}